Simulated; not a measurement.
{"formula": "Cd2SeS", "space_group": "P-4m2", "property": "large polarons", "method": {"name": "r²SCAN+rVV10, by Fröhlich's model and Feynman's solution of it, from the band masses, the Born charges and the vibrations at Γ, with the response to a field in r²SCAN", "program": "dft", "known_error": "In our tests on six simple semiconductors and halides, the electrons' coupling lay within 20% of the value that follows from measurements in five (listed by Devreese, arXiv:cond-mat/0004497) and was half of it in CuCl (whose measured phonon we took from memory), and holes, edges of d or f bands and compounds of Pb, Bi or Po weren't tested."}, "notes": ["Spin–orbit coupling is left out. Where an edge is made of the levels of Se, other than s levels, it can change that carrier's mass severalfold, and the other values change with the mass.", "Masses are in electron masses, at the polar phonons' energy from each band edge, and α is the Fröhlich coupling. The model leaves out short-range forces, which can trap a carrier whatever its α.", "The remaining notes are on the crystal's structure and ground state.", "The gap in r²SCAN+rVV10 is typically 20 to 30% too narrow, by our tests."], "caution": "Some of these results are doubtful; see the notes after them.", "values": {"electron_frohlich_coupling": 0.44, "electron_polaron_binding_meV": 14, "electron_polaron_mass_m_e": 0.13, "hole_frohlich_coupling": 1.04, "hole_polaron_binding_meV": 33, "hole_polaron_mass_m_e": 0.88, "mean_longitudinal_polar_phonon_meV": 31}, "structure": {"cell": {"a": 4.226, "c": 5.973}, "sites": [["Cd", "2g", 0, 0.5, 0.2621], ["Se", "1a", 0, 0, 0], ["S", "1c", 0.5, 0.5, 0.5]], "relaxed_in": "r²SCAN+rVV10", "starting_structure": "a calculated one from the Open Quantum Materials Database"}, "ground_state": {"method": "r²SCAN+rVV10", "program": "dft", "energy_above_hull_meV_per_atom": 7, "magnetic_order": "none"}, "notes_on_the_results": {"notes": ["ε∞ is 6.00 and ε₀ is 9.41, and 1/ε∞ − 1/ε₀, as a mean over directions, is 0.0605. The longitudinal polar modes that screen most lie between 25 and 35 meV.", "Electrons, at Γ: the conductivity mass is 0.12, and α uses ⟨√m⟩² = 0.12. Summed over the polar modes, α is 0.44, and with a mean phonon of 31 meV the length √(ħ/2mω) is 32.0 Å. The polaron is bound by 13.8 meV, and its mass is 0.13.", "Holes, at Γ: the conductivity mass is 0.71, and α uses ⟨√m⟩² = 0.66, over 2 bands. Summed over the polar modes, α is 1.04, and with a mean phonon of 31 meV the length √(ħ/2mω) is 13.6 Å. The polaron is bound by 32.6 meV, and its mass is 0.88. With the band's anisotropy, the coupling adds to the polaron's mass, to first order, as α = 1.17 would in a round band. By direction and band, the masses run from about 0.11 to 3.4 or more, so one mass stands for them only roughly. The band is no ellipsoid, and by a rough estimate its warping could change the polaron's mass by a tenth to a fifth.", "Each band within 0.12 eV of an edge is calculated out to 0.4 Å⁻¹ from it, and interpolated smoothly between the calculated directions. The conductivity mass is from the carriers' mean squared speed in those bands, by Boltzmann's weights. Their kT is set to two fifths of the phonons' energy, so that a parabolic band's current would be carried at that energy.", "For the coupling and the range of masses, a band is taken as a parabola in each direction, which understates α and the polaron's mass where it flattens further out. Where it doesn't reach the phonons' energy, the parabola is fitted where it comes nearest to that, and is rough. In the coupling, a split-off band counts by its Boltzmann factor at 300 K, or is left out if it's over 0.04 eV away and flat in some direction. A polaron's mass is the conductivity mass times the factor that Feynman's whole solution gives for the ellipsoid that best fits its band.", "With so narrow a calculated gap, ε∞ and a light band's mass can be far off, and the polarons' values with them."]}, "run_times": {"this_property": ["r²SCAN+rVV10 finite-difference Γ-point phonons with their ground state (4 atoms, 216 k-points): 23 s on 16 vCPUs (AMD EPYC).", "r²SCAN DFPT permittivity and Born charges with their ground state (4 atoms, 216 k-points, 1,000-point k-mesh for the density and further k-points of its own for the field's response): 80 s on 4 vCPUs (AMD EPYC).", "r²SCAN+rVV10 single point with band energies (4 atoms, 96 k-points, bands at 49 k-points): 8 s on 4 vCPUs (AMD EPYC).", "Together these used 12 vCPU-minutes."]}}